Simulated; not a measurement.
{"formula": "Sr3ScRhO6", "space_group": "R-3c", "property": "spin–orbit splittings at the band edges", "method": {"name": "r²SCAN with spin–orbit coupling", "program": "dft", "known_error": "In our tests on 11 semiconductors with no atom heavier than tellurium, r²SCAN's split-off energies were typically 5% under the measured ones (in Carrier and Wei, arXiv:cond-mat/0403409), while its gaps are usually too narrow, and its spin splittings have had only one test against measurement (Sakano et al., arXiv:1205.3005)."}, "notes": ["The bands, and so the gap, were made self-consistent with spin–orbit coupling, with no atom moved.", "The crystal has an inversion, which with time reversal keeps every level twofold, so no band's spins are split.", "Coordinates of k are in the reciprocal axes of the conventional cell.", "The remaining notes are on the crystal's structure and ground state.", "In our tests on compounds of Rh, Ir, Pd, Pt or Au with oxygen or a halogen, the gap in r²SCAN was typically 30 to 50% narrower than HSE06's, which may itself be too wide."], "caution": "Some of these results are doubtful; see the notes after them.", "structure": {"cell": {"a": 9.681, "c": 11.036}, "sites": [["Sr", "18e", 0.3695, 0, 0.25], ["Sc", "6a", 0, 0, 0.25], ["Rh", "6b", 0, 0, 0], ["O", "36f", 0.0206, 0.1733, 0.381]], "relaxed_in": "r²SCAN", "starting_structure": "a calculated one from the Materials Project"}, "values": {"r²SCAN_gap_without_the_coupling_eV": 2.76, "r²SCAN_gap_with_the_coupling_eV": 2.75, "valence_top_at": "Γ", "conduction_bottom_at": "near k = (0.36, 0, 0.15)", "valence_spin_splitting_meV": 0, "valence_spin_splitting_coefficient_α_eV_Å": 0, "conduction_spin_splitting_meV": 0, "conduction_spin_splitting_coefficient_α_eV_Å": 0}, "ground_state": {"method": "r²SCAN", "program": "dft", "energy_above_hull_meV_per_atom": 0, "magnetic_order": "none"}, "notes_on_the_results": {"notes": ["Without the coupling, the valence edge at Γ has three levels within 302 meV. With it, the second pair of levels there lies 241 meV lower than the first, and the third 375 meV lower. The closest fit to one threefold level has a split-off energy of 165 meV. That doesn't count as a value, since levels so far apart may be unrelated, and fit by chance.", "Without the coupling, the conduction edge isn't a threefold level that lies clear of the other bands, so it gets no split-off energy."]}, "run_times": {"this_property": ["r²SCAN+SOC single point with band energies (22 atoms, 32 k-points, with a search for the band edges): 4.3 min on 16 vCPUs (AMD EPYC)."]}}